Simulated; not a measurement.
{"formula": "CrCo2Ru", "space_group": "P4/mmm", "property": "optical response and colour of a metal", "method": {"name": "r²SCAN", "program": "dft", "known_error": "In our tests on 21 metals, its reflectance near 633 nm missed the measured one by 4 percentage points in the median, but by 19 to 28 in copper, TiN and AuAl₂, and in an earlier test by 38 in VN."}, "notes": ["The spectrum is that of independent particles, without local fields or spin–orbit coupling. The free electrons' damping isn't calculated, but taken as 0.1 eV. The transitions between bands are smeared by 0.1 eV, and their lifetimes, which would smooth peaks and dips, are left out.", "A reflectance is a flat surface's at normal incidence, and the colour is that of its mirror reflection in daylight. They and ε are means over polarisations. The film is free-standing and has that mean ε, and the sunlight is AM1.5G. The sphere is far smaller than the wavelength, and a value for a range is a mean over photon energy.", "These are the figures of the magnetic order that is given, and can change much with that order. The plasma energy and colour can be far off if the moments are false.", "The lowest plasmon is taken as the first energy at which ε₁ rises through zero with an ε₂ under 2, or under 5 if that zero is sharp. The strongest peak of energy loss can lie far higher. Over 8 eV ε₁ often grazes zero, so the plasmon can be many eV wide, and another zero could have counted. Its energy hasn't been tested against measurement.", "The remaining notes are on the crystal's structure and ground state.", "r²SCAN puts the magnetic metals Cr, Fe and Co too low in energy beside many of their compounds, so one that has been made can seem unstable, most of all where that element is among its competing phases.", "r²SCAN can give a metal moments that are too large, or that the real one lacks, and can choose the wrong order."], "caution": "The crystal's structure or ground state is in some doubt; see the notes after the results.", "structure": {"cell": {"a": 3.603, "c": 3.763}, "sites": [["Cr", "1a", 0, 0, 0], ["Co", "2e", 0, 0.5, 0.5], ["Ru", "1c", 0.5, 0.5, 0]], "relaxed_in": "r²SCAN", "starting_structure": "a calculated one from the Alexandria database"}, "values": {"unscreened_plasma_energy_of_free_electrons_eV": 4.47, "least_unscreened_plasma_energy_over_polarisations_eV": 4.3, "polarisation_of_plasmon_and_onset": "along c", "lowest_plasmon_eV": 21.9, "interband_onset_eV": null, "reflectance_percent": {"450 nm": 65, "550 nm": 67, "633 nm": 65, "650 nm": 64}, "permittivity_at_633_nm": {"ε1": 7.5, "ε2": 48}, "interband_ε2": {"0.5 eV": 54, "0.75 eV": 43, "1 eV": 52, "1.25 eV": 42, "1.5 eV": 35, "2 eV": 48, "3 eV": 27, "5 eV": 7.0}, "colour_CIELAB": {"L*": 85, "a*": -1, "b*": 1, "C*": 1}, "sunlight_absorbed_by_an_opaque_piece_percent": 35, "daylight_through_a_10_nm_film_percent": 9, "width_of_hyperbolic_range_eV": 0.0, "absorption_of_a_small_sphere_in_water_um2_per_um3": {"400 to 700 nm": 7.5, "700 to 1350 nm": 3.1}, "mean_interband_ε2_from_800_to_2500_nm": 45}, "ground_state": {"method": "r²SCAN", "program": "dft", "energy_above_hull_meV_per_atom": 97, "magnetic_order": "ferrimagnetic"}, "notes_on_the_results": {"notes": ["The free electrons' plasma energy is 4.47 eV (4.3 across c and 4.8 along c). The plasmon is given for light polarised along c, where the crystal conducts best. That polarisation's ε₁ first rises through zero at 0.79 eV, but with an ε₂ of 41 that is too damped to count as a plasmon. The lowest zero that is sharp, or has little loss, is the plasmon at 21.90 eV.", "Up to 8 eV, the mean ε₂ of the transitions between bands has a local peak of 48 at 2.0 eV. For light polarised along c, the ε₂ of the transitions between bands is already over 1 at 0.3 eV, the lowest energy that is looked at, so no onset is given. A clear window, in which it stays under 1 just above the plasmon, is looked for only where the plasmon lies under 5 eV.", "At 633 nm, depending on the polarisation, it reflects 66% across c and 63% along c, a contrast of 3 points.", "The absorption of a small sphere of it in water has no strong, clear peak between 0.5 and 5 eV, but rises to 63 μm² per μm³ by 5 eV. The sphere's plasmon needs ε₁ near −3.5 and a small ε₂.", "From 0.68 eV to 0.78 eV, ε₁ is negative for one polarisation and positive for another, and that is the widest of several such stretches. But to count as hyperbolic it has to be larger in size than ε₂ in both, and no such range is 0.05 eV wide. Within that stretch it comes nearest at 0.74 eV, where ε is 6.6 + 51i across c and −6.6 + 42i along c.", "The remaining notes are on the crystal's structure and ground state.", "The ground state leaves out spin–orbit coupling, which is strong on Ru, and can change or remove the moments, and with them the order and any gap."]}, "run_times": {"this_property": ["r²SCAN single point with independent-particle optics (4 atoms, 4,056 k-points, 2,028-point k-mesh for the optics, 70 bands, k·p interpolation between the k-points, spin-polarised): 98 s on 4 vCPUs (AMD EPYC)."]}}